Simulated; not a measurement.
{"formula": "LaMnO3", "space_group": "Pnma", "property": "electric field gradients and quadrupole couplings", "method": {"name": "r²SCAN+U (U = 1.7 eV on Mn)", "program": "dft", "known_error": "In our tests on 74 crystals, none a known magnet or with a U, 83 quadrupole couplings lay typically 10% from the measured ones, but small ones can be far off, and in four salts with nearly degenerate d orbitals Fe's Mössbauer splittings were mostly 1.6 to 3 times too large."}, "notes": ["The gradients are those of the magnetic state, whose order, uneven filling of the orbitals or slight distortion can give a site a gradient or an asymmetry that the structure's symmetry forbids.", "The remaining notes are on the crystal's structure and ground state.", "r²SCAN+U can choose the wrong magnetic order, or give one to a crystal that really has none."], "caution": "Some of these results are doubtful; see the notes after them.", "structure": {"cell": {"a": 5.56, "b": 7.865, "c": 5.548}, "sites": [["La", "4c", 0.0297, 0.25, 0.4934], ["Mn", "4a", 0, 0, 0], ["O", "4c", 0.4876, 0.25, 0.5728], ["O", "8d", 0.2181, 0.5391, 0.722]], "relaxed_in": "r²SCAN+U (U = 1.7 eV on Mn)", "starting_structure": "a measured one from the Crystallography Open Database"}, "values": {"sites": null}, "ground_state": {"method": "r²SCAN+U", "program": "dft", "energy_above_hull_meV_per_atom": 0, "magnetic_order": "ferromagnetic", "kind_of_order_is_decided_in_this_method": false}, "notes_on_the_results": {"notes": ["The gradients are for atoms at rest. Vzz is the tensor's principal value of largest size, in 10²¹ V/m², and η its asymmetry. C_Q is the size of eQVzz/h, for ⁵⁵Mn, which has spin 5/2 and Q = +330 mb (Stone, IAEA, INDC(NDS)-0833, 2021). A site's number counts its element's sites in the structure's order. None is given as a value, since a gradient at Mn didn't settle.", "The gradient at Mn didn't settle, since its Vzz of about −0.31 changes by 0.46 on a coarser mesh of k-points.", "Vzz at other sites: La −10.6, O1 +6.37, O2 +6.29.", "At another element's site that isn't called unsure, a coarser mesh of k-points may change the gradient by up to a quarter, or by 0.04 × 10²¹ V/m² where it is small.", "The remaining notes are on the crystal's structure and ground state.", "A state with opposed spins, which keeps the starting structure's unequal bonds, lies a little higher, and the real crystal may be in it.", "The electrons with a U may settle in several states, and this is the lowest that a search found in this cell.", "The crystal comes out as a metal with its U, which suits insulators: a U favours moments, and an order of charges or orbitals that would open a gap can be missed."]}, "run_times": {"this_property": ["r²SCAN+U single point with electric field gradients, 2 runs (20 atoms, spin-polarised): 53 s (392 k-points) and 71 s (768 k-points) on 16 vCPUs (AMD EPYC)."]}}